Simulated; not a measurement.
{"formula": "SnTe2", "space_group": "P2_1/m", "property": "Bader charges", "method": {"name": "r²SCAN+rVV10, with Bader's analysis of the density", "program": "our DFT code", "known_error": "In our tests on over 100 crystals, our DFT code's and VASP's mean charges of an element differed by 0.01 e in the median, and by about 0.3 e at most, in perchlorates, where our DFT code's match a calculation with all the electrons."}, "notes": ["Sites are numbered by element in the order of the structure's list, and are given only where an element's atoms differ by 0.05 e or more.", "A Bader charge is not an oxidation state: in a salt it's usually smaller, and in an alloy it also counts how the atoms share the space.", "Our own script averages the atoms' charges, and gives any maximum of the density on a bond between two like atoms of a non-metal or metalloid to those atoms.", "Electrons between the atoms, as in an electride, count as an atom's unless the density has a maximum there.", "The values leave out spin–orbit coupling."], "values": {"mean_charges_e": {"Sn": 0.69, "Te": -0.34}, "charges_of_unlike_sites_e": {"Te1": -0.44, "Te2": -0.25}, "mean_basin_volumes_Å3": {"Sn": 24.0, "Te": 36.4}}, "structure": {"cell": {"a": 6.234, "b": 4.261, "c": 7.416, "beta": 100.94}, "sites": [["Sn", "2e", 0.0328, 0.25, 0.237], ["Te", "2e", 0.2659, 0.25, 0.9255], ["Te", "2e", 0.6748, 0.25, 0.5383]], "relaxed_in": "r²SCAN+rVV10", "starting_structure": "a calculated one from the Open Quantum Materials Database"}, "ground_state": {"method": "r²SCAN+rVV10", "program": "our DFT code", "energy_above_hull_meV_per_atom": 48, "magnetic_order": "none"}, "notes_on_the_results": {"notes": ["The remaining notes are on the crystal's structure and ground state.", "Another structure of this formula, one built by analogy with a form of SnS₂, in space group P6_3mc, lies 5 meV per atom below the crystal."]}, "run_times": {"this_property": ["Our DFT code, r²SCAN+rVV10 single point with Bader charges (6 atoms, 448 k-points): 11 s on 16 vCPUs (AMD EPYC)."]}}